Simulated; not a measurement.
{"material": "Al on diamond(111)", "family": "contacts to diamond", "design": {"semiconductor": "diamond", "face": "(111)", "contact": "Al", "termination": null}, "name": "Al on diamond(111)", "semiconductor": "diamond", "semiconductor_face": "(111)", "contact": "Al", "contact_structure": "fcc", "contact_space_group": "Fm-3m", "spin": "none, so any magnetic order is left out", "terminating_element": null, "segregated_element": null, "method": "Periodic cells of alternating semiconductor and contact, each with two interfaces and its own orientation of the contact, which takes the strain. The learned potential PET-MAD chose each cell's endings and arrangement. Our DFT code then relaxed all but the semiconductor's middle in r²SCAN (PAW, 480 eV). A barrier joins r²SCAN's Fermi level to the bulk's HSE06 band edges through the electrostatic potential in that middle, with spin–orbit coupling in the valence edge. It and the interface energy are means of the cell's two interfaces. The interface energy is against the bulk semiconductor and the strained contact, whose strain energy is the learned potential's, at the chemical potentials given, which are in the middle of any range that is left free, and against the pure element for any added atoms. That with no reservoir has each cell at the potentials that favour it least, of those that the two crystals allow. A relaxation has settled once its forces are under 0.12 eV/Å and the next step promises under 0.03 eV, or once they are under 0.35 eV/Å and two steps have gained under 0.03 eV.", "check_against_measurements": {"summary": "This method failed its comparison with measurements on such contacts. Against published hole barriers of 38 contacts on bare or terminated diamond, it was 0.62 eV off (root mean square), and 0.31 eV too high on average. The difference between two contacts or terminations was 0.66 eV off, which ties with the 0.67 eV of predicting none. Compounds and interface energies are unchecked. That comparison came before terminated faces were made to keep their order, and a rerun of most of those cases was no better. The calculated gap is 5.30 eV, against a measured 5.47 (as quoted by Baumann and Nemanich, Journal of Applied Physics 83, 2072, 1998). So these values are this method's, and aren't known to be a real contact's.", "properties": {}}, "notes": ["every interface is clean and at 0 K; the search lets the outer 3 to 4 Å of each crystal mix, which for a reactive metal can take up most or all of the contact, as that may be only 11 Å thick", "the search is short and can miss the lowest arrangement, and the barriers have no image lowering or band bending", "the k-mesh is shifted to leave out the zone's centre, so states at a band's very edge aren't sampled; a negative barrier means that the Fermi level lies in the band, and its size is rough", "VASP supplied the band edges' small steps from the k-mesh to the true extrema, and the spin–orbit shift"], "electron_barrier_eV": 4.21, "hole_barrier_eV": 1.09, "hse06_band_gap_eV": 5.3, "interface_energy_J_per_m2": 2.75, "interface_energy_with_no_reservoir_J_per_m2": 2.75, "values_are": "means over the cells", "cells_without_a_result": 0, "barrier_standard_error_eV": 0.14, "barrier_standard_error_is": "from these cells' scatter", "chemical_potentials_against_the_elements_eV": {"C": 0.0, "Al": 0.0}, "cells": [{"contact_face": "(111)", "contact_strains_percent": [3.0, 3.0], "area_angstrom2": 22.0, "formula": "C80Al18", "electron_barrier_eV": 3.92, "hole_barrier_eV": 1.38, "interface_energy_J_per_m2": 2.53, "k_mesh": [6, 6, 1], "largest_force_eV_per_angstrom": 0.309, "relaxation_settled": true, "thickest_mixed_layer_angstrom": 0.0, "contact_atoms": 18, "contact_atoms_over_3.6_angstrom_from_the_semiconductors": 12, "structure_from_the_learned_potential": {"lattice_angstrom": [[5.035, 0.0, 0.0], [-2.518, 4.361, 0.0], [-0.846, 1.453, 33.897]], "species": ["Al", "Al", "Al", "Al", "Al", "Al", "C", "C", "C", "C", "C", "C", "C", "C", "C", "C", "C", "C", "C", "C", "C", "C", "C", "C", "C", "C", "C", "C", "C", "C", "C", "C", "C", "C", "C", "C", "C", "C", "C", "C", "C", "C", "C", "C", "C", "C", "C", "C", "C", "C", "C", "C", "C", "C", "C", "C", "C", "C", "C", "C", "C", "C", "C", "C", "C", "C", "C", "C", "C", "C", "C", "C", "C", "C", "C", "C", "C", "C", "C", "C", "C", "C", "C", "C", "C", "C", "Al", "Al", "Al", "Al", "Al", "Al", "Al", "Al", "Al", "Al", "Al", "Al"], "cartesian_positions_angstrom": [[2.91, 3.6, -12.543], [2.991, 0.73, -12.543], [0.4, 2.233, -12.541], [1.266, 0.733, -10.578], [-1.254, 2.193, -10.204], [1.264, 3.644, -10.174], [1.266, 0.73, -8.484], [-0.003, 2.905, -8.478], [2.53, 2.898, -8.477], [3.782, 0.737, -8.472], [2.517, 1.448, -7.982], [0.014, 1.451, -7.984], [-1.253, 3.642, -7.984], [1.265, 3.634, -7.973], [2.527, 1.456, -6.418], [0.01, 1.46, -6.417], [-1.258, 3.637, -6.416], [1.264, 3.639, -6.405], [3.784, 2.183, -5.906], [1.272, 2.183, -5.899], [2.519, 0.004, -5.904], [5.043, 0.007, -5.904], [1.265, 2.181, -4.353], [3.781, 2.176, -4.365], [2.52, -0.001, -4.358], [0.009, 0.001, -4.358], [1.269, 0.73, -3.848], [0.006, 2.907, -3.851], [3.779, 0.72, -3.844], [2.523, 2.907, -3.846], [1.259, 0.727, -2.313], [0.0, 2.907, -2.313], [3.777, 0.727, -2.313], [2.518, 2.907, -2.313], [2.518, 1.454, -1.799], [1.259, 3.634, -1.799], [0.0, 1.454, -1.799], [-1.259, 3.634, -1.799], [2.518, 1.454, -0.257], [1.259, 3.634, -0.257], [0.0, 1.454, -0.257], [-1.259, 3.634, -0.257], [-1.259, 2.18, 0.257], [-2.518, 4.361, 0.257], [1.259, 2.18, 0.257], [0.0, 4.361, 0.257], [-1.259, 2.18, 1.799], [-2.518, 4.361, 1.799], [1.259, 2.18, 1.799], [0.0, 4.361, 1.799], [0.0, 2.907, 2.313], [1.259, 0.727, 2.313], [2.518, 2.907, 2.313], [3.777, 0.727, 2.313], [0.003, 2.906, 3.848], [1.267, 0.731, 3.85], [2.522, 2.908, 3.849], [3.784, 0.729, 3.853], [1.264, 3.634, 4.364], [2.525, 1.456, 4.365], [0.004, 1.454, 4.367], [-1.255, 3.635, 4.362], [1.262, 3.637, 5.906], [2.519, 1.452, 5.899], [-1.258, 3.636, 5.905], [0.003, 1.457, 5.905], [-2.514, 4.366, 6.415], [0.004, 4.363, 6.417], [1.262, 2.179, 6.415], [-1.261, 2.177, 6.413], [1.257, 2.185, 7.96], [-2.524, 4.364, 7.957], [-0.0, 4.36, 7.96], [-1.259, 2.183, 7.958], [1.258, 0.73, 8.463], [3.775, 0.73, 8.469], [2.514, 2.912, 8.467], [-0.004, 2.91, 8.467], [3.775, 0.727, 10.038], [1.256, 0.727, 10.035], [0.0, 2.917, 10.039], [2.502, 2.916, 10.039], [-0.007, 1.465, 10.534], [-1.267, 3.624, 10.534], [2.53, 1.464, 10.525], [1.257, 3.644, 10.54], [1.264, 0.733, 12.229], [-1.255, 2.189, 12.256], [1.263, 3.638, 12.632], [-0.389, 0.774, 14.599], [2.122, 2.134, 14.601], [-0.472, 3.641, 14.602], [-2.111, 3.638, 16.854], [2.945, 0.721, 16.855], [0.426, 2.197, 16.852], [1.251, 0.745, 19.103], [-1.248, 2.189, 19.102], [1.252, 3.631, 19.106]]}, "structure_relaxed_in_r2scan": {"lattice_angstrom": [[5.035, 0.0, 0.0], [-2.518, 4.361, 0.0], [-0.845, 1.367, 33.959]], "species": ["Al", "Al", "Al", "Al", "Al", "Al", "C", "C", "C", "C", "C", "C", "C", "C", "C", "C", "C", "C", "C", "C", "C", "C", "C", "C", "C", "C", "C", "C", "C", "C", "C", "C", "C", "C", "C", "C", "C", "C", "C", "C", "C", "C", "C", "C", "C", "C", "C", "C", "C", "C", "C", "C", "C", "C", "C", "C", "C", "C", "C", "C", "C", "C", "C", "C", "C", "C", "C", "C", "C", "C", "C", "C", "C", "C", "C", "C", "C", "C", "C", "C", "C", "C", "C", "C", "C", "C", "Al", "Al", "Al", "Al", "Al", "Al", "Al", "Al", "Al", "Al", "Al", "Al"], "cartesian_positions_angstrom": [[2.944, 3.666, -12.566], [2.979, 0.802, -12.563], [0.432, 2.265, -12.559], [1.272, 0.759, -10.531], [-1.243, 2.233, -10.25], [1.278, 3.677, -10.231], [1.262, 0.728, -8.476], [-0.009, 2.904, -8.476], [2.526, 2.899, -8.478], [3.783, 0.733, -8.479], [2.518, 1.447, -7.984], [0.007, 1.45, -7.986], [-1.258, 3.642, -7.979], [1.26, 3.633, -7.982], [2.523, 1.451, -6.422], [-0.002, 1.452, -6.422], [-1.262, 3.632, -6.414], [1.262, 3.634, -6.419], [3.776, 2.179, -5.914], [1.262, 2.176, -5.914], [2.517, -0.001, -5.911], [5.036, 0.0, -5.913], [1.262, 2.182, -4.367], [3.773, 2.178, -4.37], [2.519, 0.001, -4.365], [-0.003, -0.002, -4.37], [1.259, 0.728, -3.859], [-0.0, 2.907, -3.862], [3.775, 0.726, -3.85], [2.517, 2.906, -3.85], [1.259, 0.727, -2.313], [0.0, 2.907, -2.313], [3.777, 0.727, -2.313], [2.518, 2.907, -2.313], [2.518, 1.454, -1.799], [1.259, 3.634, -1.799], [0.0, 1.454, -1.799], [-1.259, 3.634, -1.799], [2.518, 1.454, -0.257], [1.259, 3.634, -0.257], [0.0, 1.454, -0.257], [-1.259, 3.634, -0.257], [-1.259, 2.18, 0.257], [-2.518, 4.361, 0.257], [1.259, 2.18, 0.257], [0.0, 4.361, 0.257], [-1.259, 2.18, 1.799], [-2.518, 4.361, 1.799], [1.259, 2.18, 1.799], [0.0, 4.361, 1.799], [0.0, 2.907, 2.313], [1.259, 0.727, 2.313], [2.518, 2.907, 2.313], [3.777, 0.727, 2.313], [-0.004, 2.905, 3.856], [1.258, 0.728, 3.856], [2.515, 2.909, 3.854], [3.775, 0.728, 3.855], [1.256, 3.634, 4.374], [2.516, 1.456, 4.371], [-0.0, 1.451, 4.376], [-1.263, 3.636, 4.37], [1.256, 3.631, 5.918], [2.514, 1.455, 5.914], [-1.264, 3.633, 5.913], [-0.002, 1.453, 5.917], [-2.522, 4.362, 6.428], [-0.004, 4.361, 6.432], [1.254, 2.178, 6.431], [-1.26, 2.178, 6.425], [1.257, 2.181, 7.979], [-2.52, 4.365, 7.974], [-0.0, 4.366, 7.978], [-1.259, 2.181, 7.968], [1.257, 0.725, 8.482], [3.776, 0.731, 8.483], [2.52, 2.91, 8.483], [-0.005, 2.912, 8.485], [3.78, 0.726, 10.045], [1.262, 0.735, 10.043], [0.004, 2.92, 10.049], [2.511, 2.919, 10.045], [-0.004, 1.47, 10.54], [-1.264, 3.632, 10.536], [2.531, 1.465, 10.539], [1.258, 3.64, 10.535], [1.248, 0.707, 12.292], [-1.266, 2.154, 12.31], [1.252, 3.623, 12.587], [-0.419, 0.722, 14.622], [2.093, 2.127, 14.618], [-0.453, 3.59, 14.621], [-2.102, 3.621, 16.88], [2.942, 0.706, 16.88], [0.426, 2.173, 16.87], [1.258, 0.7, 19.136], [-1.252, 2.146, 19.134], [1.256, 3.593, 19.145]]}}, {"contact_face": "(111)", "contact_strains_percent": [1.1, 1.1], "area_angstrom2": 49.4, "formula": "C162Al38", "electron_barrier_eV": 4.34, "hole_barrier_eV": 0.96, "interface_energy_J_per_m2": 2.87, "k_mesh": [4, 4, 1], "largest_force_eV_per_angstrom": 0.213, "relaxation_settled": true, "thickest_mixed_layer_angstrom": 0.0, "contact_atoms": 38, "contact_atoms_over_3.6_angstrom_from_the_semiconductors": 28, "structure_from_the_learned_potential": {"lattice_angstrom": [[7.553, 0.0, 0.0], [-3.777, 6.541, 0.0], [3.394, -0.548, 31.686]], "species": ["Al", "Al", "Al", "Al", "Al", "Al", "Al", "Al", "Al", "Al", "Al", "Al", "C", "C", "C", "C", "C", "C", "C", "C", "C", "C", "C", "C", "C", "C", "C", "C", "C", "C", "C", "C", "C", "C", "C", "C", "C", "C", "C", "C", "C", "C", "C", "C", "C", "C", "C", "C", "C", "C", "C", "C", "C", "C", "C", "C", "C", "C", "C", "C", "C", "C", "C", "C", "C", "C", "C", "C", "C", "C", "C", "C", "C", "C", "C", "C", "C", "C", "C", "C", "C", "C", "C", "C", "C", "C", "C", "C", "C", "C", "C", "C", "C", "C", "C", "C", "C", "C", "C", "C", "C", "C", "C", "C", "C", "C", "C", "C", "C", "C", "C", "C", "C", "C", "C", "C", "C", "C", "C", "C", "C", "C", "C", "C", "C", "C", "C", "C", "C", "C", "C", "C", "C", "C", "C", "C", "C", "C", "C", "C", "C", "C", "C", "C", "C", "C", "C", "C", "C", "C", "C", "C", "C", "C", "C", "C", "C", "C", "C", "C", "C", "C", "C", "C", "C", "C", "C", "C", "C", "C", "C", "C", "C", "C", "Al", "Al", "Al", "Al", "Al", "Al", "Al", "Al", "Al", "Al", "Al", "Al", "Al", "Al", "Al", "Al", "Al", "Al", "Al", "Al", "Al", "Al", "Al", "Al", "Al", "Al"], "cartesian_positions_angstrom": [[5.73, 2.686, -12.475], [1.423, 6.476, -12.454], [3.088, 1.76, -12.402], [-1.202, 5.508, -12.424], [0.904, 3.692, -12.371], [0.337, 0.858, -12.374], [3.621, 4.568, -12.369], [1.574, 2.214, -10.202], [4.827, 1.46, -10.158], [-1.02, 3.671, -10.161], [-2.538, 5.928, -10.149], [2.35, 5.615, -10.14], [2.502, 2.899, -8.489], [-1.26, 5.082, -8.484], [5.054, 2.89, -8.483], [0.012, 2.911, -8.481], [3.79, 0.747, -8.469], [3.773, 5.11, -8.478], [1.272, 0.734, -8.481], [6.275, 0.716, -8.463], [1.281, 5.086, -8.47], [3.782, 3.629, -8.058], [0.01, 5.82, -8.027], [-0.009, 1.447, -8.011], [2.534, 1.454, -7.972], [1.267, 3.638, -7.978], [-2.512, 5.818, -7.965], [-1.252, 3.629, -7.96], [5.042, 1.451, -7.929], [2.525, 5.821, -7.932], [3.781, 3.64, -6.434], [0.002, 5.818, -6.426], [0.002, 1.457, -6.42], [1.267, 3.634, -6.414], [2.523, 1.451, -6.408], [-2.503, 5.814, -6.408], [-1.258, 3.631, -6.405], [2.523, 5.816, -6.395], [5.047, 1.455, -6.39], [1.264, 2.18, -5.906], [3.782, 2.187, -5.906], [5.037, 4.362, -5.908], [2.527, -0.001, -5.899], [0.008, 4.362, -5.9], [2.525, 4.36, -5.907], [1.264, 6.54, -5.9], [-1.25, 2.178, -5.892], [-3.769, 6.546, -5.899], [5.038, 4.363, -4.366], [1.26, 2.18, -4.362], [0.005, 4.36, -4.356], [-1.258, 6.54, -4.359], [1.263, 6.538, -4.362], [2.524, 4.36, -4.364], [3.779, 2.185, -4.362], [-1.252, 2.182, -4.356], [0.005, -0.0, -4.352], [5.038, 2.91, -3.849], [3.781, 5.084, -3.847], [6.299, 0.728, -3.839], [0.003, 2.908, -3.841], [-1.254, 5.087, -3.847], [1.263, 0.728, -3.842], [2.524, 2.908, -3.85], [1.264, 5.085, -3.842], [3.778, 0.729, -3.852], [5.036, 2.907, -2.313], [3.777, 5.088, -2.313], [6.294, 0.727, -2.313], [0.0, 2.907, -2.313], [-1.259, 5.088, -2.313], [1.259, 0.727, -2.313], [2.518, 2.907, -2.313], [1.259, 5.088, -2.313], [3.777, 0.727, -2.313], [-1.259, 3.634, -1.799], [-2.518, 5.814, -1.799], [0.0, 1.454, -1.799], [1.259, 3.634, -1.799], [0.0, 5.814, -1.799], [2.518, 1.454, -1.799], [3.777, 3.634, -1.799], [2.518, 5.814, -1.799], [5.036, 1.454, -1.799], [-1.259, 3.634, -0.257], [-2.518, 5.814, -0.257], [0.0, 1.454, -0.257], [1.259, 3.634, -0.257], [0.0, 5.814, -0.257], [2.518, 1.454, -0.257], [3.777, 3.634, -0.257], [2.518, 5.814, -0.257], [5.036, 1.454, -0.257], [0.0, 4.361, 0.257], [-1.259, 6.541, 0.257], [1.259, 2.18, 0.257], [2.518, 4.361, 0.257], [1.259, 6.541, 0.257], [3.777, 2.18, 0.257], [5.036, 4.361, 0.257], [0.0, 0.0, 0.257], [-1.259, 2.18, 0.257], [0.0, 4.361, 1.799], [-1.259, 6.541, 1.799], [1.259, 2.18, 1.799], [2.518, 4.361, 1.799], [1.259, 6.541, 1.799], [3.777, 2.18, 1.799], [5.036, 4.361, 1.799], [0.0, 0.0, 1.799], [-1.259, 2.18, 1.799], [1.259, 5.088, 2.313], [3.777, 0.727, 2.313], [2.518, 2.907, 2.313], [3.777, 5.088, 2.313], [6.294, 0.727, 2.313], [5.036, 2.907, 2.313], [-1.259, 5.088, 2.313], [1.259, 0.727, 2.313], [0.0, 2.907, 2.313], [1.257, 5.086, 3.84], [3.771, 0.724, 3.846], [2.519, 2.906, 3.85], [3.779, 5.084, 3.847], [6.29, 0.727, 3.846], [5.034, 2.906, 3.846], [-1.265, 5.087, 3.846], [1.258, 0.724, 3.85], [-0.008, 2.902, 3.847], [-1.262, 3.632, 4.362], [-0.006, 5.809, 4.363], [-2.519, 5.814, 4.36], [2.517, 1.451, 4.359], [2.518, 5.81, 4.351], [3.775, 3.631, 4.358], [1.254, 3.632, 4.364], [5.03, 1.456, 4.367], [-0.007, 1.45, 4.365], [2.505, 5.811, 5.892], [-2.519, 5.81, 5.899], [3.776, 3.63, 5.897], [-0.006, 5.814, 5.908], [2.513, 1.445, 5.905], [1.25, 3.633, 5.91], [-0.013, 1.453, 5.903], [-1.261, 3.631, 5.908], [5.036, 1.451, 5.911], [-0.007, -0.005, 6.39], [5.028, 4.356, 6.392], [3.774, 2.178, 6.406], [1.248, 6.539, 6.41], [2.52, 4.355, 6.421], [-0.005, 4.363, 6.417], [-1.264, 6.532, 6.43], [1.246, 2.173, 6.419], [-1.261, 2.179, 6.432], [3.777, 6.533, 7.932], [5.03, 4.365, 7.93], [3.776, 2.184, 7.959], [5.032, 0.001, 7.962], [-0.011, 4.354, 7.97], [1.25, 2.175, 7.984], [2.519, 4.366, 8.015], [-1.268, 6.528, 8.031], [-1.263, 2.181, 8.048], [1.244, 0.726, 8.469], [3.792, 5.096, 8.468], [2.504, 2.9, 8.483], [-1.267, 5.06, 8.468], [1.238, 5.084, 8.478], [6.296, 0.702, 8.474], [3.774, 0.732, 8.482], [5.017, 2.925, 8.477], [0.014, 2.914, 8.486], [0.172, 0.186, 10.135], [1.28, 6.426, 10.147], [3.534, 2.142, 10.171], [-2.291, 4.349, 10.167], [0.958, 3.601, 10.201], [6.461, 1.251, 12.364], [2.194, 4.961, 12.37], [1.625, 2.126, 12.375], [-0.554, 4.061, 12.403], [3.734, 0.314, 12.428], [-2.666, 5.882, 12.453], [4.347, 3.133, 12.479], [4.852, 1.535, 14.712], [-0.014, 2.479, 14.665], [-2.141, 4.354, 14.745], [3.222, 6.222, 14.664], [2.68, 3.407, 14.685], [0.549, 5.282, 14.685], [2.157, 0.619, 14.728], [5.941, 2.795, 17.022], [1.076, 3.739, 16.975], [-1.069, 5.593, 17.022], [0.515, 0.919, 16.942], [3.77, 4.655, 16.961], [5.381, -0.008, 17.001], [3.248, 1.867, 17.003]]}, "structure_relaxed_in_r2scan": {"lattice_angstrom": [[7.553, 0.0, 0.0], [-3.777, 6.541, 0.0], [3.565, -0.531, 31.878]], "species": ["Al", "Al", "Al", "Al", "Al", "Al", "Al", "Al", "Al", "Al", "Al", "Al", "C", "C", "C", "C", "C", "C", "C", "C", "C", "C", "C", "C", "C", "C", "C", "C", "C", "C", "C", "C", "C", "C", "C", "C", "C", "C", "C", "C", "C", "C", "C", "C", "C", "C", "C", "C", "C", "C", "C", "C", "C", "C", "C", "C", "C", "C", "C", "C", "C", "C", "C", "C", "C", "C", "C", "C", "C", "C", "C", "C", "C", "C", "C", "C", "C", "C", "C", "C", "C", "C", "C", "C", "C", "C", "C", "C", "C", "C", "C", "C", "C", "C", "C", "C", "C", "C", "C", "C", "C", "C", "C", "C", "C", "C", "C", "C", "C", "C", "C", "C", "C", "C", "C", "C", "C", "C", "C", "C", "C", "C", "C", "C", "C", "C", "C", "C", "C", "C", "C", "C", "C", "C", "C", "C", "C", "C", "C", "C", "C", "C", "C", "C", "C", "C", "C", "C", "C", "C", "C", "C", "C", "C", "C", "C", "C", "C", "C", "C", "C", "C", "C", "C", "C", "C", "C", "C", "C", "C", "C", "C", "C", "C", "Al", "Al", "Al", "Al", "Al", "Al", "Al", "Al", "Al", "Al", "Al", "Al", "Al", "Al", "Al", "Al", "Al", "Al", "Al", "Al", "Al", "Al", "Al", "Al", "Al", "Al"], "cartesian_positions_angstrom": [[5.684, 2.688, -12.512], [1.34, 6.483, -12.51], [3.016, 1.761, -12.488], [-1.305, 5.488, -12.473], [0.854, 3.696, -12.425], [0.31, 0.846, -12.436], [3.544, 4.605, -12.457], [1.586, 2.306, -10.199], [4.752, 1.508, -10.138], [-0.949, 3.704, -10.176], [-2.537, 5.984, -10.152], [2.282, 5.613, -10.141], [2.496, 2.898, -8.489], [-1.268, 5.078, -8.487], [5.044, 2.896, -8.486], [0.007, 2.908, -8.482], [3.778, 0.744, -8.476], [3.768, 5.111, -8.487], [1.269, 0.736, -8.478], [6.27, 0.718, -8.47], [1.269, 5.078, -8.472], [3.767, 3.634, -8.063], [0.006, 5.82, -8.04], [-0.012, 1.447, -8.021], [2.527, 1.454, -7.977], [1.257, 3.638, -7.976], [-2.521, 5.814, -7.959], [-1.267, 3.625, -7.962], [5.036, 1.449, -7.935], [2.513, 5.822, -7.936], [3.775, 3.633, -6.448], [-0.0, 5.813, -6.439], [-0.003, 1.448, -6.429], [1.257, 3.638, -6.422], [2.52, 1.451, -6.422], [-2.518, 5.817, -6.411], [-1.259, 3.632, -6.413], [2.517, 5.818, -6.402], [5.035, 1.454, -6.401], [1.258, 2.18, -5.921], [3.774, 2.184, -5.92], [5.03, 4.36, -5.918], [2.521, -0.001, -5.915], [-0.002, 4.363, -5.914], [2.521, 4.36, -5.918], [1.254, 6.541, -5.907], [-1.258, 2.178, -5.907], [-3.778, 6.541, -5.903], [5.034, 4.358, -4.369], [1.26, 2.18, -4.372], [-0.001, 4.359, -4.368], [-1.257, 6.54, -4.367], [1.257, 6.54, -4.364], [2.519, 4.359, -4.37], [3.775, 2.184, -4.375], [-1.258, 2.18, -4.364], [0.003, -0.0, -4.363], [5.033, 2.906, -3.855], [3.777, 5.086, -3.855], [6.296, 0.726, -3.854], [0.001, 2.905, -3.855], [-1.258, 5.086, -3.856], [1.259, 0.728, -3.856], [2.518, 2.907, -3.855], [1.256, 5.086, -3.855], [3.776, 0.73, -3.855], [5.036, 2.907, -2.313], [3.777, 5.088, -2.313], [6.294, 0.727, -2.313], [0.0, 2.907, -2.313], [-1.259, 5.088, -2.313], [1.259, 0.727, -2.313], [2.518, 2.907, -2.313], [1.259, 5.088, -2.313], [3.777, 0.727, -2.313], [-1.259, 3.634, -1.799], [-2.518, 5.814, -1.799], [0.0, 1.454, -1.799], [1.259, 3.634, -1.799], [0.0, 5.814, -1.799], [2.518, 1.454, -1.799], [3.777, 3.634, -1.799], [2.518, 5.814, -1.799], [5.036, 1.454, -1.799], [-1.259, 3.634, -0.257], [-2.518, 5.814, -0.257], [0.0, 1.454, -0.257], [1.259, 3.634, -0.257], [0.0, 5.814, -0.257], [2.518, 1.454, -0.257], [3.777, 3.634, -0.257], [2.518, 5.814, -0.257], [5.036, 1.454, -0.257], [0.0, 4.361, 0.257], [-1.259, 6.541, 0.257], [1.259, 2.18, 0.257], [2.518, 4.361, 0.257], [1.259, 6.541, 0.257], [3.777, 2.18, 0.257], [5.036, 4.361, 0.257], [0.0, 0.0, 0.257], [-1.259, 2.18, 0.257], [0.0, 4.361, 1.799], [-1.259, 6.541, 1.799], [1.259, 2.18, 1.799], [2.518, 4.361, 1.799], [1.259, 6.541, 1.799], [3.777, 2.18, 1.799], [5.036, 4.361, 1.799], [0.0, 0.0, 1.799], [-1.259, 2.18, 1.799], [1.259, 5.088, 2.313], [3.777, 0.727, 2.313], [2.518, 2.907, 2.313], [3.777, 5.088, 2.313], [6.294, 0.727, 2.313], [5.036, 2.907, 2.313], [-1.259, 5.088, 2.313], [1.259, 0.727, 2.313], [0.0, 2.907, 2.313], [1.255, 5.087, 3.855], [3.776, 0.732, 3.857], [2.516, 2.906, 3.854], [3.774, 5.09, 3.854], [6.296, 0.727, 3.856], [5.035, 2.907, 3.857], [-1.259, 5.087, 3.856], [1.26, 0.728, 3.854], [0.005, 2.909, 3.856], [-1.256, 3.629, 4.369], [-0.002, 5.819, 4.368], [-2.517, 5.817, 4.367], [2.516, 1.454, 4.371], [2.512, 5.812, 4.363], [3.772, 3.635, 4.364], [1.263, 3.636, 4.371], [5.04, 1.454, 4.371], [-0.0, 1.457, 4.369], [2.518, 5.812, 5.903], [-2.517, 5.816, 5.91], [3.776, 3.635, 5.908], [-0.004, 5.817, 5.915], [2.518, 1.452, 5.916], [1.261, 3.638, 5.918], [-0.003, 1.454, 5.917], [-1.256, 3.63, 5.915], [5.044, 1.455, 5.92], [-0.004, -0.003, 6.404], [5.037, 4.36, 6.4], [3.779, 2.18, 6.412], [1.26, 6.539, 6.41], [2.522, 4.364, 6.432], [-0.002, 4.364, 6.419], [-1.26, 6.542, 6.44], [1.26, 2.181, 6.42], [-1.256, 2.182, 6.447], [3.782, 6.535, 7.938], [5.032, 4.367, 7.935], [3.785, 2.189, 7.961], [5.038, 0.002, 7.959], [-0.008, 4.363, 7.975], [1.258, 2.18, 7.975], [2.529, 4.367, 8.023], [-1.269, 6.54, 8.041], [-1.252, 2.182, 8.063], [1.245, 0.742, 8.476], [3.798, 5.1, 8.471], [2.51, 2.906, 8.481], [-1.263, 5.072, 8.474], [1.25, 5.08, 8.482], [6.304, 0.705, 8.487], [3.784, 0.738, 8.487], [5.025, 2.921, 8.486], [0.018, 2.918, 8.492], [0.229, 0.193, 10.138], [1.27, 6.376, 10.154], [3.459, 2.114, 10.176], [-2.231, 4.302, 10.139], [0.921, 3.518, 10.203], [6.499, 1.205, 12.454], [2.181, 4.966, 12.435], [1.638, 2.117, 12.425], [-0.525, 4.05, 12.487], [3.795, 0.324, 12.47], [-2.627, 5.869, 12.511], [4.361, 3.126, 12.513], [4.882, 1.532, 14.775], [0.031, 2.478, 14.768], [-2.098, 4.37, 14.809], [3.248, 6.202, 14.756], [2.72, 3.411, 14.78], [0.589, 5.284, 14.792], [2.215, 0.62, 14.805], [6.018, 2.802, 17.11], [1.165, 3.748, 17.099], [-0.978, 5.619, 17.12], [0.593, 0.908, 17.068], [3.832, 4.658, 17.072], [5.458, -0.003, 17.083], [3.328, 1.87, 17.096]]}}, {"contact_face": "(111)", "contact_strains_percent": [1.1, 1.1], "area_angstrom2": 49.4, "formula": "C162Al38", "electron_barrier_eV": 4.36, "hole_barrier_eV": 0.93, "interface_energy_J_per_m2": 2.87, "k_mesh": [4, 4, 1], "largest_force_eV_per_angstrom": 0.252, "relaxation_settled": true, "thickest_mixed_layer_angstrom": 0.0, "contact_atoms": 38, "contact_atoms_over_3.6_angstrom_from_the_semiconductors": 28, "structure_from_the_learned_potential": {"lattice_angstrom": [[7.553, 0.0, 0.0], [-3.777, 6.541, 0.0], [3.296, -1.87, 31.773]], "species": ["Al", "Al", "Al", "Al", "Al", "Al", "Al", "Al", "Al", "Al", "Al", "Al", "C", "C", "C", "C", "C", "C", "C", "C", "C", "C", "C", "C", "C", "C", "C", "C", "C", "C", "C", "C", "C", "C", "C", "C", "C", "C", "C", "C", "C", "C", "C", "C", "C", "C", "C", "C", "C", "C", "C", "C", "C", "C", "C", "C", "C", "C", "C", "C", "C", "C", "C", "C", "C", "C", "C", "C", "C", "C", "C", "C", "C", "C", "C", "C", "C", "C", "C", "C", "C", "C", "C", "C", "C", "C", "C", "C", "C", "C", "C", "C", "C", "C", "C", "C", "C", "C", "C", "C", "C", "C", "C", "C", "C", "C", "C", "C", "C", "C", "C", "C", "C", "C", "C", "C", "C", "C", "C", "C", "C", "C", "C", "C", "C", "C", "C", "C", "C", "C", "C", "C", "C", "C", "C", "C", "C", "C", "C", "C", "C", "C", "C", "C", "C", "C", "C", "C", "C", "C", "C", "C", "C", "C", "C", "C", "C", "C", "C", "C", "C", "C", "C", "C", "C", "C", "C", "C", "C", "C", "C", "C", "C", "C", "Al", "Al", "Al", "Al", "Al", "Al", "Al", "Al", "Al", "Al", "Al", "Al", "Al", "Al", "Al", "Al", "Al", "Al", "Al", "Al", "Al", "Al", "Al", "Al", "Al", "Al"], "cartesian_positions_angstrom": [[0.002, 2.103, -12.543], [0.537, 4.824, -12.5], [2.682, 2.99, -12.471], [4.879, 1.07, -12.421], [-2.161, 3.901, -12.421], [3.216, 5.809, -12.411], [2.154, 0.208, -12.411], [4.036, 2.362, -10.216], [-2.634, 5.454, -10.202], [1.346, 3.62, -10.171], [0.03, 6.012, -10.186], [-0.152, 1.304, -10.106], [5.025, 2.901, -8.496], [1.26, 5.086, -8.504], [3.789, 0.736, -8.489], [-1.255, 5.105, -8.497], [0.023, 2.894, -8.493], [2.531, 2.915, -8.486], [3.804, 5.085, -8.478], [6.304, 0.744, -8.478], [1.233, 0.713, -8.472], [-1.254, 3.63, -8.062], [2.533, 5.819, -8.043], [2.509, 1.449, -8.029], [5.047, 1.455, -7.992], [3.784, 3.64, -7.986], [0.006, 5.813, -7.977], [1.265, 3.634, -7.969], [-2.512, 5.817, -7.95], [0.003, 1.453, -7.932], [-1.262, 3.636, -6.44], [2.524, 5.819, -6.433], [2.517, 1.45, -6.43], [5.042, 1.455, -6.422], [0.001, 5.816, -6.418], [1.264, 3.632, -6.413], [3.772, 3.634, -6.421], [-2.509, 5.817, -6.405], [0.006, 1.456, -6.398], [-0.0, 4.359, -5.923], [6.298, 2.185, -5.908], [1.263, 6.542, -5.919], [5.033, 4.359, -5.917], [3.779, 2.178, -5.917], [1.266, 2.178, -5.9], [2.519, 4.368, -5.914], [3.782, 6.54, -5.901], [2.521, 0.004, -5.902], [0.0, 4.36, -4.373], [-2.516, 4.36, -4.367], [1.26, 6.542, -4.371], [3.78, 2.176, -4.369], [2.514, 4.364, -4.365], [3.778, 6.538, -4.359], [-1.264, 2.184, -4.365], [1.264, 2.186, -4.36], [2.522, 0.002, -4.356], [5.034, 2.909, -3.85], [3.775, 5.084, -3.851], [6.295, 0.726, -3.853], [-0.002, 2.908, -3.851], [-1.256, 5.084, -3.855], [1.261, 0.732, -3.852], [2.525, 2.908, -3.848], [1.256, 5.091, -3.855], [3.781, 0.726, -3.854], [5.036, 2.907, -2.313], [3.777, 5.088, -2.313], [6.294, 0.727, -2.313], [0.0, 2.907, -2.313], [-1.259, 5.088, -2.313], [1.259, 0.727, -2.313], [2.518, 2.907, -2.313], [1.259, 5.088, -2.313], [3.777, 0.727, -2.313], [-1.259, 3.634, -1.799], [-2.518, 5.814, -1.799], [0.0, 1.454, -1.799], [1.259, 3.634, -1.799], [0.0, 5.814, -1.799], [2.518, 1.454, -1.799], [3.777, 3.634, -1.799], [2.518, 5.814, -1.799], [5.036, 1.454, -1.799], [-1.259, 3.634, -0.257], [-2.518, 5.814, -0.257], [0.0, 1.454, -0.257], [1.259, 3.634, -0.257], [0.0, 5.814, -0.257], [2.518, 1.454, -0.257], [3.777, 3.634, -0.257], [2.518, 5.814, -0.257], [5.036, 1.454, -0.257], [0.0, 4.361, 0.257], [-1.259, 6.541, 0.257], [1.259, 2.18, 0.257], [2.518, 4.361, 0.257], [1.259, 6.541, 0.257], [3.777, 2.18, 0.257], [5.036, 4.361, 0.257], [0.0, 0.0, 0.257], [-1.259, 2.18, 0.257], [0.0, 4.361, 1.799], [-1.259, 6.541, 1.799], [1.259, 2.18, 1.799], [2.518, 4.361, 1.799], [1.259, 6.541, 1.799], [3.777, 2.18, 1.799], [5.036, 4.361, 1.799], [0.0, 0.0, 1.799], [-1.259, 2.18, 1.799], [1.259, 5.088, 2.313], [3.777, 0.727, 2.313], [2.518, 2.907, 2.313], [3.777, 5.088, 2.313], [6.294, 0.727, 2.313], [5.036, 2.907, 2.313], [-1.259, 5.088, 2.313], [1.259, 0.727, 2.313], [0.0, 2.907, 2.313], [1.263, 5.088, 3.851], [3.778, 0.727, 3.853], [2.519, 2.901, 3.853], [3.781, 5.088, 3.851], [6.297, 0.725, 3.852], [5.034, 2.908, 3.851], [-1.257, 5.087, 3.85], [1.259, 0.725, 3.85], [0.006, 2.905, 3.852], [2.524, 5.814, 4.363], [3.774, 3.632, 4.361], [0.002, 1.45, 4.364], [-2.518, 5.815, 4.363], [5.037, 1.455, 4.359], [2.519, 1.451, 4.369], [0.004, 5.812, 4.362], [-1.255, 3.631, 4.357], [1.263, 3.636, 4.365], [2.523, 5.81, 5.91], [-2.521, 5.811, 5.906], [3.776, 3.631, 5.909], [0.0, 1.453, 5.911], [-1.257, 3.632, 5.9], [0.004, 5.812, 5.905], [2.524, 1.455, 5.916], [5.029, 1.455, 5.908], [1.257, 3.635, 5.915], [2.521, -0.004, 6.396], [-2.514, 4.355, 6.402], [1.264, 6.54, 6.41], [-1.261, 2.179, 6.413], [2.52, 4.359, 6.422], [-0.005, 4.362, 6.423], [1.261, 2.179, 6.42], [3.778, 2.185, 6.443], [3.776, 6.542, 6.43], [-1.26, 6.534, 7.934], [5.036, 4.358, 7.945], [1.26, 6.533, 7.967], [-1.256, 2.179, 7.969], [2.521, 4.356, 7.99], [1.265, 2.168, 7.985], [-0.008, 4.365, 8.02], [3.787, 6.526, 8.037], [3.772, 2.17, 8.064], [1.276, 0.723, 8.474], [-1.286, 5.098, 8.471], [3.785, 5.058, 8.48], [1.264, 5.078, 8.488], [6.292, 0.725, 8.492], [0.016, 2.9, 8.488], [5.05, 2.912, 8.49], [3.775, 0.695, 8.487], [2.5, 2.912, 8.499], [2.324, 0.101, 10.128], [-1.108, 2.229, 10.157], [4.741, 4.324, 10.19], [1.289, 6.412, 10.192], [1.499, 3.43, 10.222], [-1.011, 3.941, 12.378], [3.804, 2.968, 12.408], [-3.186, 5.819, 12.437], [1.105, 1.996, 12.413], [1.681, 4.875, 12.463], [5.966, 1.092, 12.492], [3.338, 0.184, 12.509], [2.747, 1.757, 14.732], [0.052, 0.805, 14.764], [1.146, 6.396, 14.78], [0.587, 3.597, 14.715], [5.459, 2.697, 14.701], [-1.561, 5.482, 14.729], [3.3, 4.54, 14.726], [2.202, 3.314, 17.033], [-0.475, 2.372, 17.049], [4.391, 1.442, 16.981], [0.055, 5.156, 17.048], [4.925, 4.228, 17.012], [1.67, 0.499, 17.015], [2.775, 6.09, 17.058]]}, "structure_relaxed_in_r2scan": {"lattice_angstrom": [[7.553, 0.0, 0.0], [-3.777, 6.541, 0.0], [3.087, -1.955, 31.88]], "species": ["Al", "Al", "Al", "Al", "Al", "Al", "Al", "Al", "Al", "Al", "Al", "Al", "C", "C", "C", "C", "C", "C", "C", "C", "C", "C", "C", "C", "C", "C", "C", "C", "C", "C", "C", "C", "C", "C", "C", "C", "C", "C", "C", "C", "C", "C", "C", "C", "C", "C", "C", "C", "C", "C", "C", "C", "C", "C", "C", "C", "C", "C", "C", "C", "C", "C", "C", "C", "C", "C", "C", "C", "C", "C", "C", "C", "C", "C", "C", "C", "C", "C", "C", "C", "C", "C", "C", "C", "C", "C", "C", "C", "C", "C", "C", "C", "C", "C", "C", "C", "C", "C", "C", "C", "C", "C", "C", "C", "C", "C", "C", "C", "C", "C", "C", "C", "C", "C", "C", "C", "C", "C", "C", "C", "C", "C", "C", "C", "C", "C", "C", "C", "C", "C", "C", "C", "C", "C", "C", "C", "C", "C", "C", "C", "C", "C", "C", "C", "C", "C", "C", "C", "C", "C", "C", "C", "C", "C", "C", "C", "C", "C", "C", "C", "C", "C", "C", "C", "C", "C", "C", "C", "C", "C", "C", "C", "C", "C", "Al", "Al", "Al", "Al", "Al", "Al", "Al", "Al", "Al", "Al", "Al", "Al", "Al", "Al", "Al", "Al", "Al", "Al", "Al", "Al", "Al", "Al", "Al", "Al", "Al", "Al"], "cartesian_positions_angstrom": [[0.13, 2.161, -12.544], [0.655, 4.883, -12.514], [2.774, 3.082, -12.522], [4.999, 1.17, -12.437], [-2.084, 3.937, -12.48], [3.332, 5.912, -12.458], [2.278, 0.236, -12.43], [4.11, 2.495, -10.243], [-2.604, 5.358, -10.172], [1.356, 3.582, -10.142], [0.092, 6.103, -10.172], [-0.178, 1.238, -10.102], [5.023, 2.9, -8.487], [1.253, 5.084, -8.491], [3.787, 0.732, -8.478], [-1.264, 5.108, -8.488], [0.016, 2.896, -8.484], [2.531, 2.916, -8.482], [3.796, 5.081, -8.473], [6.301, 0.742, -8.476], [1.235, 0.716, -8.467], [-1.26, 3.635, -8.052], [2.525, 5.817, -8.037], [2.509, 1.451, -8.026], [5.045, 1.451, -7.987], [3.782, 3.641, -7.969], [-0.002, 5.811, -7.966], [1.259, 3.634, -7.958], [-2.52, 5.824, -7.942], [0.007, 1.457, -7.927], [-1.26, 3.631, -6.439], [2.518, 5.811, -6.435], [2.514, 1.452, -6.428], [5.033, 1.45, -6.425], [-0.0, 5.812, -6.415], [1.258, 3.636, -6.411], [3.776, 3.635, -6.418], [-2.518, 5.817, -6.404], [-0.001, 1.458, -6.396], [-0.006, 4.358, -5.913], [6.287, 2.183, -5.91], [1.263, 6.537, -5.916], [5.037, 4.359, -5.913], [3.775, 2.18, -5.916], [1.263, 2.182, -5.905], [2.519, 4.363, -5.913], [3.772, 6.54, -5.906], [2.518, 0.002, -5.91], [-0.007, 4.363, -4.364], [-2.52, 4.356, -4.364], [1.255, 6.537, -4.369], [3.771, 2.181, -4.367], [2.518, 4.362, -4.366], [3.771, 6.542, -4.366], [-1.261, 2.182, -4.367], [1.26, 2.176, -4.365], [2.521, 0.003, -4.368], [5.034, 2.903, -3.852], [3.774, 5.09, -3.851], [6.287, 0.725, -3.853], [0.0, 2.908, -3.853], [-1.264, 5.09, -3.856], [1.26, 0.722, -3.854], [2.514, 2.908, -3.851], [1.259, 5.086, -3.856], [3.777, 0.729, -3.858], [5.036, 2.907, -2.313], [3.777, 5.088, -2.313], [6.294, 0.727, -2.313], [0.0, 2.907, -2.313], [-1.259, 5.088, -2.313], [1.259, 0.727, -2.313], [2.518, 2.907, -2.313], [1.259, 5.088, -2.313], [3.777, 0.727, -2.313], [-1.259, 3.634, -1.799], [-2.518, 5.814, -1.799], [0.0, 1.454, -1.799], [1.259, 3.634, -1.799], [0.0, 5.814, -1.799], [2.518, 1.454, -1.799], [3.777, 3.634, -1.799], [2.518, 5.814, -1.799], [5.036, 1.454, -1.799], [-1.259, 3.634, -0.257], [-2.518, 5.814, -0.257], [0.0, 1.454, -0.257], [1.259, 3.634, -0.257], [0.0, 5.814, -0.257], [2.518, 1.454, -0.257], [3.777, 3.634, -0.257], [2.518, 5.814, -0.257], [5.036, 1.454, -0.257], [0.0, 4.361, 0.257], [-1.259, 6.541, 0.257], [1.259, 2.18, 0.257], [2.518, 4.361, 0.257], [1.259, 6.541, 0.257], [3.777, 2.18, 0.257], [5.036, 4.361, 0.257], [0.0, 0.0, 0.257], [-1.259, 2.18, 0.257], [0.0, 4.361, 1.799], [-1.259, 6.541, 1.799], [1.259, 2.18, 1.799], [2.518, 4.361, 1.799], [1.259, 6.541, 1.799], [3.777, 2.18, 1.799], [5.036, 4.361, 1.799], [0.0, 0.0, 1.799], [-1.259, 2.18, 1.799], [1.259, 5.088, 2.313], [3.777, 0.727, 2.313], [2.518, 2.907, 2.313], [3.777, 5.088, 2.313], [6.294, 0.727, 2.313], [5.036, 2.907, 2.313], [-1.259, 5.088, 2.313], [1.259, 0.727, 2.313], [0.0, 2.907, 2.313], [1.262, 5.085, 3.854], [3.777, 0.728, 3.854], [2.519, 2.911, 3.852], [3.775, 5.087, 3.851], [6.294, 0.73, 3.855], [5.036, 2.907, 3.854], [-1.257, 5.089, 3.852], [1.26, 0.728, 3.851], [0.001, 2.907, 3.854], [2.52, 5.819, 4.363], [3.778, 3.633, 4.368], [0.002, 1.453, 4.366], [-2.521, 5.816, 4.362], [5.033, 1.456, 4.37], [2.52, 1.46, 4.365], [0.005, 5.814, 4.363], [-1.256, 3.635, 4.364], [1.259, 3.633, 4.366], [2.524, 5.818, 5.908], [-2.521, 5.816, 5.903], [3.774, 3.631, 5.915], [0.003, 1.448, 5.914], [-1.253, 3.637, 5.907], [0.002, 5.809, 5.905], [2.521, 1.457, 5.912], [5.031, 1.459, 5.918], [1.26, 3.635, 5.916], [2.522, -0.001, 6.4], [-2.514, 4.361, 6.402], [1.259, 6.541, 6.412], [-1.256, 2.183, 6.413], [2.518, 4.368, 6.42], [0.0, 4.363, 6.43], [1.26, 2.18, 6.423], [3.775, 2.182, 6.441], [3.777, 6.541, 6.433], [-1.254, 6.534, 7.933], [5.043, 4.367, 7.937], [1.258, 6.542, 7.961], [-1.261, 2.183, 7.964], [2.528, 4.363, 7.972], [1.262, 2.172, 7.981], [-0.007, 4.364, 8.026], [3.783, 6.533, 8.031], [3.777, 2.183, 8.051], [1.271, 0.728, 8.472], [-1.28, 5.1, 8.469], [3.783, 5.07, 8.474], [1.269, 5.082, 8.485], [6.292, 0.732, 8.489], [0.013, 2.899, 8.476], [5.052, 2.92, 8.487], [3.772, 0.711, 8.487], [2.503, 2.914, 8.484], [2.253, 0.14, 10.12], [-0.899, 2.196, 10.175], [4.696, 4.255, 10.145], [1.255, 6.436, 10.148], [1.701, 3.535, 10.237], [-1.032, 3.911, 12.396], [3.747, 2.981, 12.467], [-3.168, 5.793, 12.488], [1.063, 1.991, 12.41], [1.671, 4.912, 12.497], [5.936, 1.095, 12.511], [3.311, 0.18, 12.534], [2.699, 1.734, 14.78], [-0.002, 0.794, 14.801], [1.096, 6.387, 14.802], [0.53, 3.584, 14.766], [5.406, 2.692, 14.753], [-1.585, 5.46, 14.802], [3.261, 4.538, 14.776], [2.102, 3.287, 17.11], [-0.588, 2.358, 17.076], [4.291, 1.425, 17.066], [-0.036, 5.125, 17.111], [4.849, 4.205, 17.046], [1.583, 0.48, 17.071], [2.682, 6.084, 17.124]]}}], "run_times": ["structure search with the learned potential PET-MAD, 3 runs (98 to 200 atoms): 498 to 1,307 s each on 16 vCPUs (AMD EPYC, Intel Xeon).", "r²SCAN relaxation in our DFT code, 3 runs (98 to 200 atoms): 100 to 333 s each on 16 vCPUs (AMD EPYC, Intel Xeon).", "r²SCAN single point in our DFT code (98 atoms): 131 s on 16 vCPUs (AMD EPYC).", "r²SCAN single point in our DFT code, 2 runs (200 atoms): 78 to 85 s each on 16 vCPUs (AMD EPYC)."]}